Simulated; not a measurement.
{"material": "amorphous Hf₂Ta₂O₉ on GaN", "family": "amorphous insulators on GaN and silicon carbide", "design": {"channel": "GaN", "host": "Hf", "guest": "Ta", "share": 0.5, "nitrogen": 0}, "what": "one periodic stack of amorphous Hf₂Ta₂O₉ and GaN(0001), with two interfaces", "formula": "Ga120Hf16Ta16H18N120O81", "method": "Quenched from the melt with the learned potential PET-MAD, and partly relaxed in r²SCAN with the channel's inner planes held. The barriers use this stack's line-up, HSE06 edges for the channel, and dielectric-dependent PBE0 edges for the vibrating glass. The channel is two mirrored halves, whose backs are capped with hydrogen and face each other across a gap.", "check_against_measurements": {"summary": "Barriers for holes were compared with 18 photoemission values from three groups, mostly of simple oxides on GaN. A change of insulator within one group's values was 0.63 eV off, against 1.03 eV for predicting no change, but among the metal oxides alone it was hardly better than predicting no change. Barriers for electrons failed the same check (1.6 eV off, no better than no change), and oxynitrides, the interface's own dipole and the other properties are unchecked.", "properties": {"barrier for holes": {"bar": "missed, with an error in a change of 0.63 eV, where 0.5 was allowed and predicting no change gives 1.03", "least_change_taken_as_resolved": "0.65 eV"}}, "failed": {"barrier for electrons": "an error in a change of 1.63 eV, against a bar of 0.50 and 1.60 for predicting no change"}}, "known_limit": "Against 12 measured cases on GaN and SiC, ten of this method's conduction edges were within about 0.8 eV, as often high as low. MgO's was about 3 eV too low, and that of an oxide of Al and Ti 1.5 eV too high. So a change in the barrier for electrons between insulators was no better than predicting none.", "caveats": ["By our own rule, a cell is partly crystallised if its cations' strongest Bragg peak is over half a perfect crystal's. Glassy ones have 0.15 to 0.4 of it, and some lie between.", "The hybrid's gaps of these glasses can miss those of real films by about 2 eV either way. Silica's is 9.9 eV against a measured 8.9 (Afanas'ev and Stesmans, 2000), and MgO's barriers on GaN are 2.3 eV for holes and 0.1 for electrons, against a measured 1.2 and 2.8 (Supardan and colleagues, 2019)."], "against_photoemission": "This very pair wasn't compared. In the check's HfO₂ on GaN, the barrier for holes is 0.31 eV above the median of 2 series of measurements (whose values span 1.3 eV). In the check's Ta₂O₅ on GaN, the insulator's conduction edge over the channel's valence edge is 0.78 eV above one group's measured value, and the barrier for holes is 0.44 eV above one group's measured value. This design may miss by another amount.", "quench_ps": 13.8, "partly_crystallised": false, "strongest_bragg_peak_of_the_cations": 0.279, "barriers_ev": {"electrons": 1.308, "holes": 1.414}, "r2scan_gap_at_one_k_point_ev": 2.237, "largest_force_left_ev_angstrom": 0.116, "structure_from_learned_potential": {"lattice_angstrom": [[9.567, 5.524, 0.0], [-9.567, 5.524, 0.0], [0.0, 0.0, 47.58]], "sites_fractional": [["Ga", 0.9963, 0.4988, 0.5903], ["Ga", 0.1625, 0.8312, 0.5887], ["Ga", 0.9979, 0.9992, 0.588], ["Ga", 0.1653, 0.3338, 0.5895], ["Ga", 0.3274, 0.6632, 0.5896], ["Ga", 0.3315, 0.1674, 0.5879], ["Ga", 0.5002, 0.5004, 0.5888], ["Ga", 0.6648, 0.8342, 0.5887], ["Ga", 0.4934, 0.9972, 0.5889], ["Ga", 0.6609, 0.3315, 0.5896], ["Ga", 0.8283, 0.6654, 0.5893], ["Ga", 0.8282, 0.1636, 0.5908], ["N", 0.1615, 0.6633, 0.5757], ["N", 0.3282, 0.9984, 0.5756], ["N", 0.1649, 0.1687, 0.5756], ["N", 0.3315, 0.4991, 0.5766], ["N", 0.4935, 0.8301, 0.5761], ["N", 0.4979, 0.3333, 0.5751], ["N", 0.6653, 0.6685, 0.5754], ["N", 0.8334, 0.0024, 0.5757], ["N", 0.6616, 0.164, 0.5765], ["N", 0.8297, 0.4977, 0.5764], ["N", 0.9961, 0.8313, 0.576], ["N", 0.9969, 0.3314, 0.5772], ["Ga", 0.1659, 0.6659, 0.535], ["Ga", 0.3328, 0.9997, 0.5348], ["Ga", 0.1666, 0.1673, 0.5348], ["Ga", 0.3332, 0.5, 0.5352], ["Ga", 0.499, 0.8328, 0.5351], ["Ga", 0.5003, 0.3335, 0.5347], ["Ga", 0.6669, 0.6672, 0.5349], ["Ga", 0.8335, 0.0009, 0.535], ["Ga", 0.6663, 0.1665, 0.5354], ["Ga", 0.8331, 0.4996, 0.5354], ["Ga", 0.9994, 0.8328, 0.5349], ["Ga", 0.9994, 0.3329, 0.5357], ["N", 0.0, 0.5, 0.5217], ["N", 0.1667, 0.8333, 0.5217], ["N", 0.0, 0.0, 0.5217], ["N", 0.1667, 0.3333, 0.5217], ["N", 0.3333, 0.6667, 0.5217], ["N", 0.3333, 0.1667, 0.5217], ["N", 0.5, 0.5, 0.5217], ["N", 0.6667, 0.8333, 0.5217], ["N", 0.5, 0.0, 0.5217], ["N", 0.6667, 0.3333, 0.5217], ["N", 0.8333, 0.6667, 0.5217], ["N", 0.8333, 0.1667, 0.5217], ["Ga", 0.0, 0.5, 0.4805], ["Ga", 0.1667, 0.8333, 0.4805], ["Ga", 0.0, 0.0, 0.4805], ["Ga", 0.1667, 0.3333, 0.4805], ["Ga", 0.3333, 0.6667, 0.4805], ["Ga", 0.3333, 0.1667, 0.4805], ["Ga", 0.5, 0.5, 0.4805], ["Ga", 0.6667, 0.8333, 0.4805], ["Ga", 0.5, 0.0, 0.4805], ["Ga", 0.6667, 0.3333, 0.4805], ["Ga", 0.8333, 0.6667, 0.4805], ["Ga", 0.8333, 0.1667, 0.4805], ["N", 0.1667, 0.6667, 0.4671], ["N", 0.3333, 1.0, 0.4671], ["N", 0.1667, 0.1667, 0.4671], ["N", 0.3333, 0.5, 0.4671], ["N", 0.5, 0.8333, 0.4671], ["N", 0.5, 0.3333, 0.4671], ["N", 0.6667, 0.6667, 0.4671], ["N", 0.8333, 1.0, 0.4671], ["N", 0.6667, 0.1667, 0.4671], ["N", 0.8333, 0.5, 0.4671], ["N", 0.0, 0.8333, 0.4671], ["N", 1.0, 0.3333, 0.4671], ["Ga", 0.1667, 0.6667, 0.4259], ["Ga", 0.3333, 1.0, 0.4259], ["Ga", 0.1667, 0.1667, 0.4259], ["Ga", 0.3333, 0.5, 0.4259], ["Ga", 0.5, 0.8333, 0.4259], ["Ga", 0.5, 0.3333, 0.4259], ["Ga", 0.6667, 0.6667, 0.4259], ["Ga", 0.8333, 1.0, 0.4259], ["Ga", 0.6667, 0.1667, 0.4259], ["Ga", 0.8333, 0.5, 0.4259], ["Ga", 0.0, 0.8333, 0.4259], ["Ga", 1.0, 0.3333, 0.4259], ["N", 0.0, 0.5, 0.4125], ["N", 0.1667, 0.8333, 0.4125], ["N", 0.0, 0.0, 0.4125], ["N", 0.1667, 0.3333, 0.4125], ["N", 0.3333, 0.6667, 0.4125], ["N", 0.3333, 0.1667, 0.4125], ["N", 0.5, 0.5, 0.4125], ["N", 0.6667, 0.8333, 0.4125], ["N", 0.5, 0.0, 0.4125], ["N", 0.6667, 0.3333, 0.4125], ["N", 0.8333, 0.6667, 0.4125], ["N", 0.8333, 0.1667, 0.4125], ["Ga", 0.0, 0.5, 0.3713], ["Ga", 0.1667, 0.8333, 0.3713], ["Ga", 0.0, 0.0, 0.3713], ["Ga", 0.1667, 0.3333, 0.3713], ["Ga", 0.3333, 0.6667, 0.3713], ["Ga", 0.3333, 0.1667, 0.3713], ["Ga", 0.5, 0.5, 0.3713], ["Ga", 0.6667, 0.8333, 0.3713], ["Ga", 0.5, 0.0, 0.3713], ["Ga", 0.6667, 0.3333, 0.3713], ["Ga", 0.8333, 0.6667, 0.3713], ["Ga", 0.8333, 0.1667, 0.3713], ["N", 0.1667, 0.6667, 0.3579], ["N", 0.3333, 1.0, 0.3579], ["N", 0.1667, 0.1667, 0.3579], ["N", 0.3333, 0.5, 0.3579], ["N", 0.5, 0.8333, 0.3579], ["N", 0.5, 0.3333, 0.3579], ["N", 0.6667, 0.6667, 0.3579], ["N", 0.8333, 1.0, 0.3579], ["N", 0.6667, 0.1667, 0.3579], ["N", 0.8333, 0.5, 0.3579], ["N", 0.0, 0.8333, 0.3579], ["N", 1.0, 0.3333, 0.3579], ["H", 0.3333, 1.0, 0.3365], ["H", 0.1667, 0.1667, 0.3365], ["H", 0.3333, 0.5, 0.3365], ["H", 0.5, 0.8333, 0.3365], ["H", 0.6667, 0.6667, 0.3365], ["H", 0.6667, 0.1667, 0.3365], ["H", 0.8333, 0.5, 0.3365], ["H", 0.0, 0.8333, 0.3365], ["H", 1.0, 0.3333, 0.3365], ["Ga", 0.9974, 0.4992, 0.9976], ["Ga", 0.1695, 0.8342, 0.0002], ["Ga", 0.9961, 0.0005, 0.0011], ["Ga", 0.1644, 0.3339, 0.9998], ["Ga", 0.3348, 0.6651, 0.0005], ["Ga", 0.3248, 0.1634, 0.0008], ["Ga", 0.5026, 0.4989, 0.9995], ["Ga", 0.6661, 0.8326, 0.0017], ["Ga", 0.4994, 0.0011, 0.0024], ["Ga", 0.664, 0.3252, 0.9989], ["Ga", 0.8342, 0.6702, 0.9968], ["Ga", 0.8313, 0.1649, 0.0012], ["N", 0.1659, 0.6646, 0.0129], ["N", 0.3308, 0.0001, 0.014], ["N", 0.1618, 0.1664, 0.0143], ["N", 0.3347, 0.4988, 0.0128], ["N", 0.4995, 0.8327, 0.0142], ["N", 0.4974, 0.3282, 0.0132], ["N", 0.6686, 0.6652, 0.0132], ["N", 0.8315, 0.999, 0.0149], ["N", 0.6652, 0.1653, 0.0151], ["N", 0.829, 0.4992, 0.0111], ["N", 0.0013, 0.8339, 0.0126], ["N", 0.9981, 0.3357, 0.013], ["Ga", 0.1662, 0.6659, 0.0541], ["Ga", 0.3327, 0.0001, 0.0549], ["Ga", 0.1661, 0.1668, 0.0548], ["Ga", 0.3338, 0.4997, 0.0542], ["Ga", 0.5001, 0.8331, 0.0549], ["Ga", 0.5002, 0.3326, 0.0541], ["Ga", 0.6675, 0.666, 0.0542], ["Ga", 0.8333, 0.0001, 0.0552], ["Ga", 0.6668, 0.1672, 0.0552], ["Ga", 0.8327, 0.5001, 0.0531], ["Ga", 0.9998, 0.8329, 0.054], ["Ga", 0.9999, 0.3343, 0.0541], ["N", 0.0, 0.5, 0.068], ["N", 0.1667, 0.8333, 0.068], ["N", 0.0, 0.0, 0.068], ["N", 0.1667, 0.3333, 0.068], ["N", 0.3333, 0.6667, 0.068], ["N", 0.3333, 0.1667, 0.068], ["N", 0.5, 0.5, 0.068], ["N", 0.6667, 0.8333, 0.068], ["N", 0.5, 0.0, 0.068], ["N", 0.6667, 0.3333, 0.068], ["N", 0.8333, 0.6667, 0.068], ["N", 0.8333, 0.1667, 0.068], ["Ga", 0.0, 0.5, 0.1092], ["Ga", 0.1667, 0.8333, 0.1092], ["Ga", 0.0, 0.0, 0.1092], ["Ga", 0.1667, 0.3333, 0.1092], ["Ga", 0.3333, 0.6667, 0.1092], ["Ga", 0.3333, 0.1667, 0.1092], ["Ga", 0.5, 0.5, 0.1092], ["Ga", 0.6667, 0.8333, 0.1092], ["Ga", 0.5, 0.0, 0.1092], ["Ga", 0.6667, 0.3333, 0.1092], ["Ga", 0.8333, 0.6667, 0.1092], ["Ga", 0.8333, 0.1667, 0.1092], ["N", 0.1667, 0.6667, 0.1226], ["N", 0.3333, 1.0, 0.1226], ["N", 0.1667, 0.1667, 0.1226], ["N", 0.3333, 0.5, 0.1226], ["N", 0.5, 0.8333, 0.1226], ["N", 0.5, 0.3333, 0.1226], ["N", 0.6667, 0.6667, 0.1226], ["N", 0.8333, 1.0, 0.1226], ["N", 0.6667, 0.1667, 0.1226], ["N", 0.8333, 0.5, 0.1226], ["N", 0.0, 0.8333, 0.1226], ["N", 1.0, 0.3333, 0.1226], ["Ga", 0.1667, 0.6667, 0.1638], ["Ga", 0.3333, 1.0, 0.1638], ["Ga", 0.1667, 0.1667, 0.1638], ["Ga", 0.3333, 0.5, 0.1638], ["Ga", 0.5, 0.8333, 0.1638], ["Ga", 0.5, 0.3333, 0.1638], ["Ga", 0.6667, 0.6667, 0.1638], ["Ga", 0.8333, 1.0, 0.1638], ["Ga", 0.6667, 0.1667, 0.1638], ["Ga", 0.8333, 0.5, 0.1638], ["Ga", 0.0, 0.8333, 0.1638], ["Ga", 1.0, 0.3333, 0.1638], ["N", 0.0, 0.5, 0.1772], ["N", 0.1667, 0.8333, 0.1772], ["N", 0.0, 0.0, 0.1772], ["N", 0.1667, 0.3333, 0.1772], ["N", 0.3333, 0.6667, 0.1772], ["N", 0.3333, 0.1667, 0.1772], ["N", 0.5, 0.5, 0.1772], ["N", 0.6667, 0.8333, 0.1772], ["N", 0.5, 0.0, 0.1772], ["N", 0.6667, 0.3333, 0.1772], ["N", 0.8333, 0.6667, 0.1772], ["N", 0.8333, 0.1667, 0.1772], ["Ga", 0.0, 0.5, 0.2183], ["Ga", 0.1667, 0.8333, 0.2183], ["Ga", 0.0, 0.0, 0.2183], ["Ga", 0.1667, 0.3333, 0.2183], ["Ga", 0.3333, 0.6667, 0.2183], ["Ga", 0.3333, 0.1667, 0.2183], ["Ga", 0.5, 0.5, 0.2183], ["Ga", 0.6667, 0.8333, 0.2183], ["Ga", 0.5, 0.0, 0.2183], ["Ga", 0.6667, 0.3333, 0.2183], ["Ga", 0.8333, 0.6667, 0.2183], ["Ga", 0.8333, 0.1667, 0.2183], ["N", 0.1667, 0.6667, 0.2318], ["N", 0.3333, 1.0, 0.2318], ["N", 0.1667, 0.1667, 0.2318], ["N", 0.3333, 0.5, 0.2318], ["N", 0.5, 0.8333, 0.2318], ["N", 0.5, 0.3333, 0.2318], ["N", 0.6667, 0.6667, 0.2318], ["N", 0.8333, 1.0, 0.2318], ["N", 0.6667, 0.1667, 0.2318], ["N", 0.8333, 0.5, 0.2318], ["N", 0.0, 0.8333, 0.2318], ["N", 1.0, 0.3333, 0.2318], ["H", 0.3333, 1.0, 0.2532], ["H", 0.1667, 0.1667, 0.2532], ["H", 0.3333, 0.5, 0.2532], ["H", 0.5, 0.8333, 0.2532], ["H", 0.6667, 0.6667, 0.2532], ["H", 0.6667, 0.1667, 0.2532], ["H", 0.8333, 0.5, 0.2532], ["H", 0.0, 0.8333, 0.2532], ["H", 1.0, 0.3333, 0.2532], ["O", 0.6265, 0.6201, 0.8224], ["O", 0.0454, 0.4873, 0.8923], ["O", 0.171, 0.3331, 0.6307], ["O", 0.9926, 0.7398, 0.7871], ["O", 0.993, 0.5256, 0.9594], ["O", 0.95, 0.4944, 0.7497], ["Ta", 0.4649, 0.4445, 0.8328], ["O", 0.0369, 0.8452, 0.6789], ["O", 0.647, 0.3279, 0.6286], ["O", 0.0901, 0.4794, 0.7989], ["O", 0.011, 0.9553, 0.9121], ["O", 0.2248, 0.6083, 0.7411], ["Ta", 0.0498, 0.8925, 0.8774], ["O", 0.8361, 0.2538, 0.7885], ["O", 0.8124, 0.9387, 0.74], ["Hf", 0.1497, 0.4806, 0.6582], ["Ta", 0.3475, 0.5607, 0.726], ["O", 0.7955, 0.1969, 0.7257], ["Hf", 0.6593, 0.0957, 0.936], ["Hf", 0.4566, 0.1655, 0.6572], ["O", 0.294, 0.6486, 0.6284], ["O", 0.3142, 0.1332, 0.7333], ["O", 0.1959, 0.8575, 0.8638], ["Ta", 0.1356, 0.669, 0.8721], ["O", 0.4418, 0.1156, 0.9086], ["Hf", 0.6908, 0.7656, 0.7129], ["O", 0.5309, 0.3521, 0.6742], ["O", 0.5242, 0.4792, 0.9619], ["Ta", 0.6494, 0.5175, 0.6544], ["O", 0.8047, 0.1675, 0.6294], ["O", 0.6291, 0.2715, 0.9605], ["O", 0.8784, 0.7164, 0.958], ["O", 0.0436, 0.2272, 0.9049], ["Ta", 0.1964, 0.1894, 0.7481], ["O", 0.0249, 0.152, 0.6758], ["Hf", 0.1925, 0.9702, 0.7046], ["O", 0.1502, 0.3202, 0.9618], ["O", 0.2151, 0.7297, 0.9124], ["Ta", 0.9348, 0.2962, 0.8906], ["O", 0.5648, 0.588, 0.7401], ["O", 0.9878, 0.4868, 0.6296], ["O", 0.2739, 0.6575, 0.8489], ["Ta", 0.1477, 0.1608, 0.649], ["O", 0.1237, 0.8359, 0.7386], ["Hf", 0.133, 0.1774, 0.9375], ["O", 0.1599, 0.8102, 0.6273], ["Ta", 0.3787, 0.202, 0.8856], ["O", 0.6358, 0.1546, 0.6698], ["O", 0.769, 0.736, 0.7828], ["O", 0.2618, 0.7475, 0.7925], ["Hf", 0.842, 0.6654, 0.8197], ["O", 0.9736, 0.359, 0.6774], ["O", 0.7817, 0.0064, 0.9188], ["O", 0.6744, 0.8692, 0.6255], ["Ta", 0.2736, 0.6057, 0.8111], ["O", 0.5841, 0.3916, 0.9056], ["O", 0.2751, 0.4915, 0.69], ["Hf", 0.1103, 0.6832, 0.7628], ["O", 0.3016, 0.445, 0.826], ["O", 0.3003, 0.1679, 0.9616], ["Ta", 0.8219, 0.8848, 0.9362], ["O", 0.0292, 0.0145, 0.6264], ["O", 0.844, 0.7334, 0.7263], ["O", 0.3064, 0.3914, 0.7476], ["O", 0.8276, 0.656, 0.6282], ["O", 0.7386, 0.7302, 0.9092], ["Hf", 0.8088, 0.326, 0.655], ["Hf", 0.9907, 0.6895, 0.6545], ["O", 0.9885, 0.7082, 0.8956], ["O", 0.1906, 0.8311, 0.9602], ["O", 0.4771, 0.8224, 0.6675], ["O", 0.7524, 0.9492, 0.6869], ["O", 0.2005, 0.0845, 0.8715], ["O", 0.4869, 0.4123, 0.7927], ["O", 0.4371, 0.6472, 0.7873], ["Hf", 0.9026, 0.0962, 0.7119], ["O", 0.797, 0.1434, 0.9643], ["Hf", 0.4872, 0.3096, 0.9441], ["O", 0.1, 0.0644, 0.7761], ["Hf", 0.6601, 0.9833, 0.6538], ["O", 0.7799, 0.4695, 0.8087], ["O", 0.0015, 0.5941, 0.842], ["Ta", 0.3243, 0.8153, 0.6518], ["O", 0.9834, 0.0137, 0.9618], ["O", 0.2642, 0.1423, 0.6765], ["O", 0.6868, 0.8266, 0.9636], ["O", 0.6587, 0.6538, 0.6775], ["Hf", 0.945, 0.8593, 0.7567], ["Hf", 0.0226, 0.6861, 0.9389], ["O", 0.3288, 0.1748, 0.6265], ["O", 0.5127, 0.9037, 0.9168], ["Ta", 0.652, 0.566, 0.8885], ["Ta", 0.9122, 0.3119, 0.7533], ["O", 0.3579, 0.6852, 0.9615], ["O", 0.5274, 0.5104, 0.6265], ["O", 0.4938, 0.7385, 0.7182], ["O", 0.8208, 0.5092, 0.6698], ["O", 0.0398, 0.2509, 0.7421], ["O", 0.3186, 0.2806, 0.9133], ["O", 0.4652, 0.9854, 0.6283], ["O", 0.4911, 0.5368, 0.8702], ["O", 0.932, 0.8404, 0.8471], ["Ta", 0.573, 0.5973, 0.7791], ["Ta", 0.3614, 0.8244, 0.9401], ["O", 0.7576, 0.5661, 0.8599], ["O", 0.4814, 0.9896, 0.9635], ["O", 0.338, 0.9639, 0.6776], ["O", 0.8931, 0.2774, 0.852], ["O", 0.7685, 0.2497, 0.9078], ["Hf", 0.9019, 0.3998, 0.82], ["O", 0.1601, 0.6678, 0.6718], ["O", 0.463, 0.2882, 0.85], ["O", 0.0612, 0.0434, 0.7215]]}, "structure_after_r2scan": {"lattice_angstrom": [[9.567, 5.524, 0.0], [-9.567, 5.524, 0.0], [0.0, 0.0, 47.58]], "sites_fractional": [["Ga", 0.0001, 0.5004, 0.5904], ["Ga", 0.1664, 0.8326, 0.5889], ["Ga", 0.0012, 0.0005, 0.5886], ["Ga", 0.169, 0.3353, 0.5896], ["Ga", 0.3313, 0.665, 0.5896], ["Ga", 0.3355, 0.169, 0.5879], ["Ga", 0.5039, 0.5021, 0.5893], ["Ga", 0.6681, 0.8357, 0.589], ["Ga", 0.4973, 0.9989, 0.5889], ["Ga", 0.6647, 0.3332, 0.5898], ["Ga", 0.8322, 0.6671, 0.5896], ["Ga", 0.8323, 0.1654, 0.5909], ["N", 0.1651, 0.6649, 0.5758], ["N", 0.3317, 0.9999, 0.5757], ["N", 0.1682, 0.1699, 0.5758], ["N", 0.3352, 0.5007, 0.5768], ["N", 0.4972, 0.8319, 0.5762], ["N", 0.5016, 0.3352, 0.5753], ["N", 0.6689, 0.67, 0.5757], ["N", 0.8369, 0.0038, 0.5759], ["N", 0.6655, 0.1658, 0.5766], ["N", 0.8332, 0.4993, 0.5766], ["N", 0.9999, 0.8331, 0.5763], ["N", 0.0007, 0.3331, 0.5773], ["Ga", 0.1662, 0.6661, 0.5351], ["Ga", 0.3331, 0.9998, 0.5348], ["Ga", 0.1668, 0.1674, 0.5349], ["Ga", 0.3338, 0.5002, 0.5353], ["Ga", 0.4995, 0.833, 0.5352], ["Ga", 0.5008, 0.3339, 0.5348], ["Ga", 0.6673, 0.6674, 0.535], ["Ga", 0.834, 0.001, 0.5352], ["Ga", 0.6667, 0.1667, 0.5354], ["Ga", 0.8334, 0.4999, 0.5355], ["Ga", 0.9998, 0.8331, 0.5351], ["Ga", 0.9999, 0.3332, 0.5357], ["N", 0.0, 0.5, 0.5217], ["N", 0.1667, 0.8333, 0.5217], ["N", 0.0, 0.0, 0.5217], ["N", 0.1667, 0.3333, 0.5217], ["N", 0.3333, 0.6667, 0.5217], ["N", 0.3333, 0.1667, 0.5217], ["N", 0.5, 0.5, 0.5217], ["N", 0.6667, 0.8333, 0.5217], ["N", 0.5, 0.0, 0.5217], ["N", 0.6667, 0.3333, 0.5217], ["N", 0.8333, 0.6667, 0.5217], ["N", 0.8333, 0.1667, 0.5217], ["Ga", 0.0, 0.5, 0.4805], ["Ga", 0.1667, 0.8333, 0.4805], ["Ga", 0.0, 0.0, 0.4805], ["Ga", 0.1667, 0.3333, 0.4805], ["Ga", 0.3333, 0.6667, 0.4805], ["Ga", 0.3333, 0.1667, 0.4805], ["Ga", 0.5, 0.5, 0.4805], ["Ga", 0.6667, 0.8333, 0.4805], ["Ga", 0.5, 0.0, 0.4805], ["Ga", 0.6667, 0.3333, 0.4805], ["Ga", 0.8333, 0.6667, 0.4805], ["Ga", 0.8333, 0.1667, 0.4805], ["N", 0.1667, 0.6667, 0.4671], ["N", 0.3333, 1.0, 0.4671], ["N", 0.1667, 0.1667, 0.4671], ["N", 0.3333, 0.5, 0.4671], ["N", 0.5, 0.8333, 0.4671], ["N", 0.5, 0.3333, 0.4671], ["N", 0.6667, 0.6667, 0.4671], ["N", 0.8333, 1.0, 0.4671], ["N", 0.6667, 0.1667, 0.4671], ["N", 0.8333, 0.5, 0.4671], ["N", 0.0, 0.8333, 0.4671], ["N", 1.0, 0.3333, 0.4671], ["Ga", 0.1667, 0.6667, 0.4259], ["Ga", 0.3333, 1.0, 0.4259], ["Ga", 0.1667, 0.1667, 0.4259], ["Ga", 0.3333, 0.5, 0.4259], ["Ga", 0.5, 0.8333, 0.4259], ["Ga", 0.5, 0.3333, 0.4259], ["Ga", 0.6667, 0.6667, 0.4259], ["Ga", 0.8333, 1.0, 0.4259], ["Ga", 0.6667, 0.1667, 0.4259], ["Ga", 0.8333, 0.5, 0.4259], ["Ga", 0.0, 0.8333, 0.4259], ["Ga", 1.0, 0.3333, 0.4259], ["N", 0.0, 0.5, 0.4125], ["N", 0.1667, 0.8333, 0.4125], ["N", 0.0, 0.0, 0.4125], ["N", 0.1667, 0.3333, 0.4125], ["N", 0.3333, 0.6667, 0.4125], ["N", 0.3333, 0.1667, 0.4125], ["N", 0.5, 0.5, 0.4125], ["N", 0.6667, 0.8333, 0.4125], ["N", 0.5, 0.0, 0.4125], ["N", 0.6667, 0.3333, 0.4125], ["N", 0.8333, 0.6667, 0.4125], ["N", 0.8333, 0.1667, 0.4125], ["Ga", 0.0, 0.5, 0.3713], ["Ga", 0.1667, 0.8333, 0.3713], ["Ga", 0.0, 0.0, 0.3713], ["Ga", 0.1667, 0.3333, 0.3713], ["Ga", 0.3333, 0.6667, 0.3713], ["Ga", 0.3333, 0.1667, 0.3713], ["Ga", 0.5, 0.5, 0.3713], ["Ga", 0.6667, 0.8333, 0.3713], ["Ga", 0.5, 0.0, 0.3713], ["Ga", 0.6667, 0.3333, 0.3713], ["Ga", 0.8333, 0.6667, 0.3713], ["Ga", 0.8333, 0.1667, 0.3713], ["N", 0.1667, 0.6667, 0.3579], ["N", 0.3333, 1.0, 0.3579], ["N", 0.1667, 0.1667, 0.3579], ["N", 0.3333, 0.5, 0.3579], ["N", 0.5, 0.8333, 0.3579], ["N", 0.5, 0.3333, 0.3579], ["N", 0.6667, 0.6667, 0.3579], ["N", 0.8333, 1.0, 0.3579], ["N", 0.6667, 0.1667, 0.3579], ["N", 0.8333, 0.5, 0.3579], ["N", 0.0, 0.8333, 0.3579], ["N", 1.0, 0.3333, 0.3579], ["H", 0.3333, 1.0, 0.3365], ["H", 0.1667, 0.1667, 0.3365], ["H", 0.3333, 0.5, 0.3365], ["H", 0.5, 0.8333, 0.3365], ["H", 0.6667, 0.6667, 0.3365], ["H", 0.6667, 0.1667, 0.3365], ["H", 0.8333, 0.5, 0.3365], ["H", 0.0, 0.8333, 0.3365], ["H", 1.0, 0.3333, 0.3365], ["Ga", 0.9987, 0.4992, 0.9981], ["Ga", 0.17, 0.8339, 0.0003], ["Ga", 0.9976, 0.0015, 0.0008], ["Ga", 0.1652, 0.3338, 0.9998], ["Ga", 0.3358, 0.6654, 0.0011], ["Ga", 0.3266, 0.1641, 0.0009], ["Ga", 0.5037, 0.5004, 0.0001], ["Ga", 0.6684, 0.8335, 0.0012], ["Ga", 0.5005, 0.0018, 0.0024], ["Ga", 0.6654, 0.3261, 0.9995], ["Ga", 0.8361, 0.6704, 0.9969], ["Ga", 0.831, 0.1645, 0.0012], ["N", 0.1671, 0.665, 0.0131], ["N", 0.3317, 0.0004, 0.014], ["N", 0.1632, 0.1667, 0.0143], ["N", 0.3352, 0.4989, 0.0131], ["N", 0.5017, 0.8337, 0.014], ["N", 0.4987, 0.3294, 0.0134], ["N", 0.6706, 0.6667, 0.0132], ["N", 0.8332, 0.9995, 0.0148], ["N", 0.6656, 0.1655, 0.0152], ["N", 0.8307, 0.4999, 0.0114], ["N", 0.0026, 0.8349, 0.0126], ["N", 0.9986, 0.3348, 0.0129], ["Ga", 0.1663, 0.666, 0.0542], ["Ga", 0.3327, 0.0002, 0.0549], ["Ga", 0.1661, 0.1667, 0.0548], ["Ga", 0.3337, 0.4995, 0.0543], ["Ga", 0.5006, 0.8334, 0.0549], ["Ga", 0.5002, 0.3327, 0.0542], ["Ga", 0.6679, 0.6664, 0.0542], ["Ga", 0.8335, 0.0002, 0.0551], ["Ga", 0.6668, 0.1671, 0.0553], ["Ga", 0.8328, 0.5003, 0.0533], ["Ga", 0.9999, 0.8332, 0.054], ["Ga", 0.9999, 0.334, 0.0541], ["N", 0.0, 0.5, 0.068], ["N", 0.1667, 0.8333, 0.068], ["N", 0.0, 0.0, 0.068], ["N", 0.1667, 0.3333, 0.068], ["N", 0.3333, 0.6667, 0.068], ["N", 0.3333, 0.1667, 0.068], ["N", 0.5, 0.5, 0.068], ["N", 0.6667, 0.8333, 0.068], ["N", 0.5, 0.0, 0.068], ["N", 0.6667, 0.3333, 0.068], ["N", 0.8333, 0.6667, 0.068], ["N", 0.8333, 0.1667, 0.068], ["Ga", 0.0, 0.5, 0.1092], ["Ga", 0.1667, 0.8333, 0.1092], ["Ga", 0.0, 0.0, 0.1092], ["Ga", 0.1667, 0.3333, 0.1092], ["Ga", 0.3333, 0.6667, 0.1092], ["Ga", 0.3333, 0.1667, 0.1092], ["Ga", 0.5, 0.5, 0.1092], ["Ga", 0.6667, 0.8333, 0.1092], ["Ga", 0.5, 0.0, 0.1092], ["Ga", 0.6667, 0.3333, 0.1092], ["Ga", 0.8333, 0.6667, 0.1092], ["Ga", 0.8333, 0.1667, 0.1092], ["N", 0.1667, 0.6667, 0.1226], ["N", 0.3333, 1.0, 0.1226], ["N", 0.1667, 0.1667, 0.1226], ["N", 0.3333, 0.5, 0.1226], ["N", 0.5, 0.8333, 0.1226], ["N", 0.5, 0.3333, 0.1226], ["N", 0.6667, 0.6667, 0.1226], ["N", 0.8333, 1.0, 0.1226], ["N", 0.6667, 0.1667, 0.1226], ["N", 0.8333, 0.5, 0.1226], ["N", 0.0, 0.8333, 0.1226], ["N", 1.0, 0.3333, 0.1226], ["Ga", 0.1667, 0.6667, 0.1638], ["Ga", 0.3333, 1.0, 0.1638], ["Ga", 0.1667, 0.1667, 0.1638], ["Ga", 0.3333, 0.5, 0.1638], ["Ga", 0.5, 0.8333, 0.1638], ["Ga", 0.5, 0.3333, 0.1638], ["Ga", 0.6667, 0.6667, 0.1638], ["Ga", 0.8333, 1.0, 0.1638], ["Ga", 0.6667, 0.1667, 0.1638], ["Ga", 0.8333, 0.5, 0.1638], ["Ga", 0.0, 0.8333, 0.1638], ["Ga", 1.0, 0.3333, 0.1638], ["N", 0.0, 0.5, 0.1772], ["N", 0.1667, 0.8333, 0.1772], ["N", 0.0, 0.0, 0.1772], ["N", 0.1667, 0.3333, 0.1772], ["N", 0.3333, 0.6667, 0.1772], ["N", 0.3333, 0.1667, 0.1772], ["N", 0.5, 0.5, 0.1772], ["N", 0.6667, 0.8333, 0.1772], ["N", 0.5, 0.0, 0.1772], ["N", 0.6667, 0.3333, 0.1772], ["N", 0.8333, 0.6667, 0.1772], ["N", 0.8333, 0.1667, 0.1772], ["Ga", 0.0, 0.5, 0.2183], ["Ga", 0.1667, 0.8333, 0.2183], ["Ga", 0.0, 0.0, 0.2183], ["Ga", 0.1667, 0.3333, 0.2183], ["Ga", 0.3333, 0.6667, 0.2183], ["Ga", 0.3333, 0.1667, 0.2183], ["Ga", 0.5, 0.5, 0.2183], ["Ga", 0.6667, 0.8333, 0.2183], ["Ga", 0.5, 0.0, 0.2183], ["Ga", 0.6667, 0.3333, 0.2183], ["Ga", 0.8333, 0.6667, 0.2183], ["Ga", 0.8333, 0.1667, 0.2183], ["N", 0.1667, 0.6667, 0.2318], ["N", 0.3333, 1.0, 0.2318], ["N", 0.1667, 0.1667, 0.2318], ["N", 0.3333, 0.5, 0.2318], ["N", 0.5, 0.8333, 0.2318], ["N", 0.5, 0.3333, 0.2318], ["N", 0.6667, 0.6667, 0.2318], ["N", 0.8333, 1.0, 0.2318], ["N", 0.6667, 0.1667, 0.2318], ["N", 0.8333, 0.5, 0.2318], ["N", 0.0, 0.8333, 0.2318], ["N", 1.0, 0.3333, 0.2318], ["H", 0.3333, 1.0, 0.2532], ["H", 0.1667, 0.1667, 0.2532], ["H", 0.3333, 0.5, 0.2532], ["H", 0.5, 0.8333, 0.2532], ["H", 0.6667, 0.6667, 0.2532], ["H", 0.6667, 0.1667, 0.2532], ["H", 0.8333, 0.5, 0.2532], ["H", 0.0, 0.8333, 0.2532], ["H", 1.0, 0.3333, 0.2532], ["O", 0.6448, 0.6232, 0.8226], ["O", 0.043, 0.4904, 0.8934], ["O", 0.1808, 0.3378, 0.6306], ["O", 0.0103, 0.7438, 0.7873], ["O", 0.9975, 0.522, 0.9598], ["O", 0.9707, 0.5048, 0.7505], ["Ta", 0.4811, 0.4473, 0.8325], ["O", 0.0485, 0.8488, 0.6794], ["O", 0.6557, 0.3317, 0.6289], ["O", 0.1083, 0.483, 0.8], ["O", 0.02, 0.9638, 0.912], ["O", 0.2463, 0.615, 0.742], ["Ta", 0.0602, 0.8959, 0.8778], ["O", 0.8537, 0.2594, 0.7881], ["O", 0.8304, 0.9459, 0.7401], ["Hf", 0.1615, 0.4856, 0.6583], ["Ta", 0.3665, 0.5678, 0.7255], ["O", 0.8131, 0.2051, 0.7257], ["Hf", 0.6569, 0.098, 0.9354], ["Hf", 0.4683, 0.1718, 0.6573], ["O", 0.305, 0.6544, 0.6285], ["O", 0.3302, 0.1373, 0.7332], ["O", 0.2049, 0.8571, 0.8649], ["Ta", 0.1453, 0.6692, 0.8724], ["O", 0.4616, 0.1209, 0.9098], ["Hf", 0.7082, 0.7737, 0.7131], ["O", 0.5421, 0.3573, 0.6746], ["O", 0.5261, 0.4847, 0.9625], ["Ta", 0.6601, 0.522, 0.6544], ["O", 0.815, 0.1716, 0.6296], ["O", 0.6315, 0.2756, 0.9612], ["O", 0.8845, 0.7123, 0.9583], ["O", 0.055, 0.2374, 0.9051], ["Ta", 0.2136, 0.1957, 0.7478], ["O", 0.0434, 0.1635, 0.6763], ["Hf", 0.2066, 0.9769, 0.7046], ["O", 0.1564, 0.3203, 0.9618], ["O", 0.2216, 0.7289, 0.9127], ["Ta", 0.9389, 0.2984, 0.8911], ["O", 0.5804, 0.5974, 0.7404], ["O", 0.9968, 0.4908, 0.6297], ["O", 0.2852, 0.6578, 0.8502], ["Ta", 0.1599, 0.1658, 0.6487], ["O", 0.1406, 0.8434, 0.7388], ["Hf", 0.1414, 0.1803, 0.937], ["O", 0.1685, 0.815, 0.6276], ["Ta", 0.3964, 0.2048, 0.8861], ["O", 0.6465, 0.1594, 0.6701], ["O", 0.7885, 0.7451, 0.7836], ["O", 0.28, 0.7536, 0.7935], ["Hf", 0.8592, 0.6685, 0.82], ["O", 0.9852, 0.365, 0.6776], ["O", 0.7899, 0.0161, 0.918], ["O", 0.6798, 0.8709, 0.6258], ["Ta", 0.2905, 0.6111, 0.8119], ["O", 0.5933, 0.3975, 0.9063], ["O", 0.2898, 0.4995, 0.6896], ["Hf", 0.1314, 0.6934, 0.7631], ["O", 0.318, 0.4491, 0.8265], ["O", 0.307, 0.1711, 0.9618], ["Ta", 0.8287, 0.8935, 0.9352], ["O", 0.0353, 0.0186, 0.627], ["O", 0.8581, 0.7371, 0.7274], ["O", 0.3253, 0.3984, 0.7468], ["O", 0.8368, 0.6589, 0.6284], ["O", 0.7478, 0.7392, 0.9085], ["Hf", 0.8203, 0.3309, 0.6551], ["Hf", 0.0016, 0.6937, 0.6549], ["O", 0.9956, 0.713, 0.896], ["O", 0.192, 0.8266, 0.9606], ["O", 0.4878, 0.8287, 0.6682], ["O", 0.7691, 0.9574, 0.6868], ["O", 0.2178, 0.0854, 0.8726], ["O", 0.5041, 0.4191, 0.7924], ["O", 0.4577, 0.6553, 0.7889], ["Hf", 0.9187, 0.104, 0.712], ["O", 0.7887, 0.1381, 0.9646], ["Hf", 0.4933, 0.3177, 0.9446], ["O", 0.1203, 0.0728, 0.7762], ["Hf", 0.6709, 0.9875, 0.6542], ["O", 0.7941, 0.4725, 0.8089], ["O", 0.0139, 0.5983, 0.8419], ["Ta", 0.3357, 0.8212, 0.6519], ["O", 0.9891, 0.0179, 0.9616], ["O", 0.2761, 0.1479, 0.6766], ["O", 0.6964, 0.8312, 0.9632], ["O", 0.6735, 0.6592, 0.6779], ["Hf", 0.9624, 0.8652, 0.757], ["Hf", 0.0257, 0.6808, 0.9389], ["O", 0.3376, 0.1786, 0.6265], ["O", 0.5191, 0.9003, 0.9181], ["Ta", 0.666, 0.5716, 0.8886], ["Ta", 0.9309, 0.3211, 0.7531], ["O", 0.3617, 0.6837, 0.9623], ["O", 0.5356, 0.513, 0.6268], ["O", 0.5123, 0.7472, 0.7181], ["O", 0.8306, 0.5127, 0.6699], ["O", 0.057, 0.2577, 0.7425], ["O", 0.3293, 0.2804, 0.9132], ["O", 0.474, 0.9895, 0.6283], ["O", 0.5079, 0.5434, 0.8697], ["O", 0.9456, 0.8448, 0.847], ["Ta", 0.5924, 0.6059, 0.7796], ["Ta", 0.3653, 0.8223, 0.9408], ["O", 0.7708, 0.5676, 0.8603], ["O", 0.4794, 0.9908, 0.9636], ["O", 0.3499, 0.9692, 0.6776], ["O", 0.9016, 0.281, 0.8523], ["O", 0.7739, 0.2551, 0.9084], ["Hf", 0.9159, 0.4017, 0.8198], ["O", 0.1702, 0.6718, 0.6717], ["O", 0.4771, 0.2917, 0.8504], ["O", 0.0774, 0.0505, 0.7213]]}, "definitions": "The barrier for holes is the channel's valence edge less the insulator's, and that for electrons is the insulator's conduction edge less the channel's. By our own rule, the glass's valence edge passes over one filled level for every 20 anions, which in oxides usually puts it 0.2 to 0.7 eV under the highest, and with nitrogen can put it further. Its conduction edge passes over up to as many empty levels that are spread over fewer than ten atoms.", "run_times": ["r²SCAN and HSE06 on the channel's crystal (4 atoms): 11 s on 16 vCPUs (Intel Xeon).", "melt, quench and vibrations of the glass with PET-MAD, 6 runs (104 atoms): 1,534 to 1,599 s each on 4 vCPUs (AMD EPYC).", "r²SCAN relaxation of the glass in the DFT code, 6 runs (104 atoms): 231 to 659 s each on 16 vCPUs (AMD EPYC, Intel Xeon).", "levels of the glass in the DFT code, once with HSE06 and twice with dielectric-dependent PBE0, 6 runs (104 atoms): 315 to 992 s each on 16 vCPUs (AMD EPYC, Intel Xeon).", "melt and quench of the insulator on the channel with PET-MAD, 10 runs (281 atoms): 698 to 1,864 s each on 16 vCPUs (AMD EPYC, Intel Xeon).", "r²SCAN relaxation of the stack in the DFT code, 10 runs (371 atoms): 415 to 706 s each on 16 vCPUs (AMD EPYC, Intel Xeon)."]}